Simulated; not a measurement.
{"formula": "Be3AlH9", "space_group": "Cc", "property": "Bader charges", "method": {"name": "r²SCAN, with Bader's analysis of the density", "program": "our DFT code", "known_error": "In our tests on over 100 crystals, our DFT code's and VASP's mean charges of an element differed by 0.01 e in the median, and by about 0.3 e at most, in perchlorates, where our DFT code's match a calculation with all the electrons."}, "notes": ["A Bader charge is not an oxidation state: in a salt it's usually smaller, and in an alloy it also counts how the atoms share the space.", "Our own script averages the atoms' charges, and gives any maximum of the density on a bond between two like atoms of a non-metal or metalloid to those atoms.", "The remaining notes are on the crystal's structure and ground state.", "The gap in r²SCAN is typically 20 to 30% too narrow, by our tests."], "values": {"mean_charges_e": {"Be": 1.66, "Al": 2.4, "H": -0.82}, "mean_basin_volumes_Å3": {"Be": 2.1, "Al": 4.5, "H": 11.0}}, "structure": {"cell": {"a": 11.577, "b": 5.717, "c": 8.317, "beta": 127}, "sites": [["Be", "4a", 0, 0.063, 0], ["Be", "4a", 0.0967, 0.3827, 0.9058], ["Be", "4a", 0.3837, 0.0873, 0.5691], ["Al", "4a", 0.237, 0.264, 0.732], ["H", "4a", 0.0848, 0.1104, 0.6462], ["H", "4a", 0.0927, 0.1495, 0.9571], ["H", "4a", 0.1219, 0.4643, 0.5572], ["H", "4a", 0.2173, 0.3921, 0.9006], ["H", "4a", 0.2624, 0.1583, 0.5627], ["H", "4a", 0.3355, 0.0339, 0.8881], ["H", "4a", 0.379, 0.4518, 0.8235], ["H", "4a", 0.4591, 0.0811, 0.2225], ["H", "4a", 0.468, 0.2891, 0.606]], "relaxed_in": "r²SCAN", "starting_structure": "a calculated one from the Alexandria database"}, "ground_state": {"method": "r²SCAN", "program": "our DFT code", "energy_above_hull_meV_per_atom": 30, "magnetic_order": "none"}, "run_times": {"this_property": ["Our DFT code, r²SCAN single point with Bader charges (26 atoms, 192 k-points): 11 s on 16 vCPUs (Intel Xeon)."]}}